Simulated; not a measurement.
{"material": "HfO2 with Si on 12.5% of the cation sites, with the dopants clustered on neighbouring sites, stress-free", "wanted": "its permittivity, stiffness and piezoelectric constants", "series": ["HfO2 with 4 Si on cation sites, in a cell of 32 formula units, stress-free: the dopants' arrangement changes", "HfO2 with 4 X on cation sites, in a cell of 32 formula units, with the dopants clustered on neighbouring sites, stress-free: the element X changes"], "method": "Plane-wave PAW DFT in our DFT code, at 0 K, in a neutral periodic cell of 32 formula units, Hf28Si4O64, with a smooth cutoff centred at 570 eV (510 in HSE06). Structures were searched with the learned potential PET-MAD, and relaxed on the forces of r²SCAN+rVV10. The search for the tetragonal phase leans against forms in which Hf and Zr lose their eighth bond, so such a form can lie lower. The cell's edges are relaxed and its angles held, but for the monoclinic one. Values in r²SCAN, PBEsol, LDA and HSE06 are each relaxed again in that functional, on its own lattice. Gaps are between the last filled and the first empty level on four k-points that include Γ, after a search for lower electronic states. Optical permittivities and Born charges are by perturbation theory, on k-points that our DFT code refines. The ions' harmonic response, the stiffness and the Berry phases are by finite differences on the k-point (¼, ¼, ¼), and in HSE06 on those four points.", "definitions": "Permittivities are relative and at fixed strain, stiffnesses are at fixed field, and piezoelectric constants are the proper ones. All are those of one domain, with no part from moving walls, hopping defects or a change of phase. Axes 1, 2 and 3 are x, y and z, which lie along or near each cell's a, b and c. In the polar phase a is the long axis, and c points along the polarisation as counted from the fluorite structure. The tetragonal phase has a cell like the fluorite's, and its fourfold axis is that of its largest shift, which is usually a. d33f is along c, with the plane across it clamped. A mean is a third of the trace. The effective polar frequency is that at which one vibration with all the Born charges' strength would give the ions' part of the permittivity. The shifts are means along axis 3, for a field or a strain along it, and linearity is tested only there. Coordinations are Hoppe's effective ones.", "known_errors": ["Mean errors of r²SCAN+rVV10 against measurements at room temperature, with marks that were set beforehand: monoclinic and polar fluorites' static permittivity, 17% on 4 values (mark 25%); bulk yttria-stabilised zirconia's static permittivity, 21% on 4 values (mark 20%) and 44% on 1 change with doping, which misses; doped tetragonal and cubic films' static permittivity, 41% on 6 values (mark 25%), which misses; yttria-stabilised zirconia's optical permittivity, 9% on 1 value (mark 10%).", "For HfO2 and its alloys alone, the sizes were off by these amounts: static permittivity −31 to +145% (8 values).", "For ZrO2 and its alloys alone, the sizes were off by these amounts: static permittivity −11 to +27% (6 values); optical permittivity +9% (1 value).", "Laboratories differ by up to about half on these permittivities. Stiffnesses, piezoelectric constants, strained films and uncompensated vacancies weren't checked against measurements.", "Against denser k-meshes, in one or two doped cells, the semilocal permittivities, stiffnesses and e33 moved by 0.2% at most, and the shears' e by under 2%, but the one k-point splits tetragonal HfO2's two equal principal values by up to 6%.", "In 16 polar cells VASP, along our DFT code's patterns of shifts, differed on average by 2.9% in the ions' part of ε33, 3.7% in e33 and 0.6% in C33.", "In 3 doped hafnias, the standard deviation between two or three quasi-random arrangements was 0 to 2% in the monoclinic phase's mean static permittivity, 1 to 5% in the polar one's, 18 to 39% in the tetragonal one's and 7 to 43% in e33.", "In 5 doped zirconias, the standard deviation between two or three quasi-random arrangements was 0 to 1% in the monoclinic phase's mean static permittivity, 1 to 10% in the polar one's, 2 to 7% in the tetragonal one's and 3 to 32% in e33."], "doubts": ["Some of these results are doubtful; see the notes after them."], "phases": {"polar orthorhombic (Pca2₁)": {"not_found": "It distorted past our own limits for counting it as that phase, or changed its variant. It ended 0.27 Å rms from the pure polar phase, with 5 atoms over 0.7 Å from its sites, and 31% of the way to the Pbcn phase."}, "tetragonal (P4₂/nmc)": {"mean_static_permittivity": {"r²SCAN+rVV10": 27.2, "LDA": 31.3}, "static_permittivity's_principal_values": {"r²SCAN+rVV10": [18.6, 29.0, 34.1], "LDA": [19.6, 31.8, 42.5]}, "mean_optical_permittivity": {"r²SCAN+rVV10": 4.56, "LDA": 4.97}, "Hill_bulk_and_shear_moduli_GPa": {"r²SCAN+rVV10": [200, 70]}, "gap_eV": {"r²SCAN+rVV10": 4.6, "LDA": 3.98}, "lattice_constants_A": {"r²SCAN+rVV10": [5.155, 5.04, 5.006], "LDA": [5.092, 4.999, 4.968]}, "share_of_Hf_and_Zr_with_eight_bonds_of_those_that_vacancies_allow": {"r²SCAN+rVV10": 0.39, "LDA": 0.5}, "no_value": {"r²SCAN": "It distorted past our own limits for counting it as that phase. It ended 0.42 Å rms from the pure tetragonal phase, with 8 atoms over 0.7 Å from its sites, and 19% of the way to the antipolar phase.", "PBEsol": "It distorted past our own limits for counting it as that phase. It ended 0.42 Å rms from the pure tetragonal phase, with 8 atoms over 0.7 Å from its sites, and 20% of the way to the antipolar phase.", "HSE06": "It distorted past our own limits for counting it as that phase. It ended 0.43 Å rms from the pure tetragonal phase, with 8 atoms over 0.7 Å from its sites, and 19% of the way to the antipolar phase."}, "what_explains_them_in_r²SCAN+rVV10": {"volume_per_cation_site_A3": 32.52, "density_g_per_cm3": 9.788, "by_element": {"Si": {"coordination": 4.6, "bond_A": 1.71, "bader_charge_e": 3.32, "mean_born_charge_e": 3.99, "shift_against_O_pm_per_MV_per_cm": 0.71}, "Hf": {"coordination": 6.6, "bond_A": 2.127, "bader_charge_e": 2.74, "mean_born_charge_e": 5.18, "shift_against_O_pm_per_MV_per_cm": 1.09}, "O": {"coordination": 2.9, "bond_A": 2.029, "bader_charge_e": -1.4, "mean_born_charge_e": -2.51}}, "largest_shear_stress_that_the_held_shape_leaves_GPa": 1.7, "anions'_mean_tetragonal_shift_along_a_b_c_A": [0.3, 0.09, 0.03], "effective_polar_frequency_per_cm": 264, "ions'_part_of_the_permittivity_33": {"linear": 26.4, "between fields of ±1 MV/cm": 26.5}}}, "monoclinic (P2₁/c)": {"mean_static_permittivity": {"r²SCAN+rVV10": 22.6, "r²SCAN": 23.7, "PBEsol": 20.5, "LDA": 19.0}, "static_permittivity's_principal_values": {"r²SCAN+rVV10": [15.7, 18.7, 33.5], "r²SCAN": [16.4, 19.2, 35.6], "PBEsol": [16.1, 18.8, 26.6], "LDA": [15.4, 17.9, 23.5]}, "mean_optical_permittivity": {"r²SCAN+rVV10": 4.45, "r²SCAN": 4.43, "PBEsol": 4.82, "LDA": 4.84}, "Hill_bulk_and_shear_moduli_GPa": {"r²SCAN+rVV10": [188, 82]}, "gap_eV": {"r²SCAN+rVV10": 4.22, "r²SCAN": 4.21, "PBEsol": 3.61, "LDA": 3.59}, "lattice_constants_A": {"r²SCAN+rVV10": [5.319, 5.053, 5.005], "r²SCAN": [5.338, 5.069, 5.023], "PBEsol": [5.319, 5.056, 5.019], "LDA": [5.268, 5.013, 4.975]}, "no_value": {"HSE06": "It distorted past our own limits for counting it as that phase. It ended 0.33 Å rms from the pure monoclinic phase, with 6 atoms over 0.7 Å from its sites, and 40% of the way to the Pbcn phase."}, "what_explains_them_in_r²SCAN+rVV10": {"angles_deg": [90.0, 90.0, 97.5], "volume_per_cation_site_A3": 33.34, "density_g_per_cm3": 9.547, "by_element": {"Si": {"coordination": 4.8, "bond_A": 1.746, "bader_charge_e": 3.31, "mean_born_charge_e": 4.17, "shift_against_O_pm_per_MV_per_cm": 0.59}, "Hf": {"coordination": 6.4, "bond_A": 2.111, "bader_charge_e": 2.73, "mean_born_charge_e": 5.09, "shift_against_O_pm_per_MV_per_cm": 0.71}, "O": {"coordination": 2.9, "bond_A": 2.034, "bader_charge_e": -1.4, "mean_born_charge_e": -2.49}}, "largest_shear_stress_that_the_held_shape_leaves_GPa": 2.0, "effective_polar_frequency_per_cm": 293, "ions'_part_of_the_permittivity_33": {"linear": 16.8, "between fields of ±1 MV/cm": 17.2}}}}, "changes": {"from": "HfO2 with Si on 12.5% of the cation sites, stress-free", "the tetragonal phase's mean static permittivity": {"methods_agree_on_the_sign": "yes", "note": "In at least one method the other case's tetragonal cell is far from its pure phase and is stable only as it's held."}, "the monoclinic phase's mean static permittivity": {"r²SCAN+rVV10": 3.1, "r²SCAN": 3.8, "PBEsol": 1.3, "LDA": 1.1, "methods_agree_on_the_sign": "yes", "note": "In at least one method the other case's monoclinic cell is far from its pure phase."}}, "r²SCAN+rVV10_structure_of_the_tetragonal_phase": {"cell_A": [[10.311, 0.0, 0.0], [0.0, 10.08, 0.0], [0.0, 0.0, 10.013]], "fractional_positions": {"Si": "0.9881 0.9721 0.9926; 0.9720 0.2823 0.2857; 0.2904 0.9977 0.2536; 0.2404 0.2051 0.0428", "Hf": "0.0176 0.0278 0.4735; 0.9991 0.2368 0.7703; 0.0236 0.4569 0.0286; 0.0240 0.5027 0.5278; 0.9823 0.7360 0.2364; 0.9930 0.7618 0.7366; 0.2387 0.9936 0.7657; 0.2497 0.2568 0.5135; 0.2658 0.4766 0.2516; 0.2684 0.5174 0.7503; 0.2336 0.7310 0.0106; 0.2362 0.7714 0.4843; 0.4981 0.0087 0.9952; 0.4856 0.0178 0.5065; 0.5147 0.2423 0.2459; 0.5092 0.2760 0.7405; 0.5123 0.5137 0.9789; 0.4958 0.5150 0.4935; 0.4883 0.7524 0.2451; 0.4923 0.7716 0.7423; 0.7654 0.9996 0.2418; 0.7482 0.0084 0.7346; 0.7461 0.2557 0.9914; 0.7562 0.2575 0.5020; 0.7483 0.5024 0.2389; 0.7572 0.5191 0.7326; 0.7401 0.7559 0.9789; 0.7515 0.7650 0.4869", "O": "0.1917 0.0948 0.1535; 0.0838 0.2032 0.3922; 0.1447 0.1384 0.6411; 0.0699 0.0574 0.8767; 0.0905 0.3642 0.2013; 0.1847 0.4330 0.4317; 0.1154 0.3880 0.6777; 0.1313 0.2878 0.9545; 0.1450 0.6162 0.1556; 0.0766 0.6730 0.4045; 0.1463 0.6430 0.6406; 0.1367 0.5641 0.9040; 0.0647 0.8525 0.0759; 0.1664 0.9286 0.3528; 0.0945 0.8929 0.6057; 0.1589 0.8217 0.8422; 0.4296 0.0663 0.1775; 0.3349 0.1206 0.3884; 0.3923 0.1356 0.6465; 0.3229 0.1208 0.9289; 0.3326 0.3139 0.1266; 0.4144 0.3758 0.3610; 0.3682 0.3867 0.6159; 0.3981 0.3940 0.8626; 0.3948 0.5948 0.1244; 0.3437 0.6349 0.3729; 0.3960 0.6340 0.6249; 0.3701 0.6501 0.8769; 0.3153 0.8566 0.1473; 0.3982 0.8867 0.3714; 0.3450 0.8857 0.6204; 0.3958 0.8997 0.8628; 0.6578 0.1158 0.1172; 0.6122 0.1146 0.3798; 0.6417 0.1410 0.6267; 0.5837 0.1485 0.8806; 0.5950 0.3644 0.1049; 0.6651 0.3553 0.3524; 0.6161 0.3870 0.6052; 0.6555 0.3892 0.8596; 0.6610 0.6039 0.0890; 0.5885 0.6020 0.3379; 0.6467 0.6315 0.5951; 0.6093 0.6366 0.8451; 0.5691 0.8409 0.0846; 0.6468 0.8595 0.3425; 0.6009 0.8867 0.6056; 0.6429 0.8914 0.8584; 0.9077 0.0670 0.0928; 0.8662 0.1555 0.3401; 0.8939 0.1211 0.6046; 0.8321 0.1492 0.8461; 0.8625 0.3289 0.1518; 0.9120 0.3978 0.3875; 0.8678 0.3717 0.6369; 0.9027 0.3795 0.8933; 0.9045 0.5858 0.1225; 0.8324 0.6455 0.3502; 0.8939 0.6291 0.6080; 0.8604 0.6446 0.8535; 0.8206 0.8321 0.1426; 0.9006 0.8973 0.3756; 0.8461 0.8663 0.6367; 0.8928 0.8892 0.8868"}}, "notes_on_the_results": {"doubts": ["In every method the tetragonal cell has distorted with the cell's own period, and only 39 to 50% of the Hf and Zr that could have eight bonds keep them. That can halve its permittivity.", "In every method the monoclinic cell lies 32 to 37% of the way from the pure phase to the tetragonal phase, so its permittivity can be far from an undistorted one's."]}, "run_times": ["one phase's search with PET-MAD, and its r²SCAN+rVV10 relaxations in our DFT code, 6 runs (96 atoms): 504 to 1,659 s each on 8 vCPUs (AMD EPYC).", "r²SCAN+rVV10 relaxations and responses to fields and strains, for 2 phases, in our DFT code (96 atoms): 2,045 s on 16 vCPUs (AMD EPYC).", "the phases relaxed again in r²SCAN, in our DFT code, with steps from PET-MAD (96 atoms): 170 s on 8 vCPUs (AMD EPYC).", "r²SCAN relaxations and responses to fields and strains, for 1 phase, in our DFT code (96 atoms): 466 s on 16 vCPUs (AMD EPYC).", "the phases relaxed again in PBEsol, in our DFT code, with steps from PET-MAD (96 atoms): 129 s on 8 vCPUs (AMD EPYC).", "PBEsol relaxations and responses to fields and strains, for 1 phase, in our DFT code (96 atoms): 313 s on 16 vCPUs (AMD EPYC).", "the phases relaxed again in LDA, in our DFT code, with steps from PET-MAD (96 atoms): 333 s on 8 vCPUs (AMD EPYC).", "LDA relaxations and responses to fields and strains, for 2 phases, in our DFT code (96 atoms): 751 s on 16 vCPUs (AMD EPYC).", "HSE06 relaxations and responses to fields and strains, for 2 phases, in our DFT code (96 atoms): 218 s on one H200."]}